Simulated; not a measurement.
{"formula": "Na4Sm3TmS8", "space_group": "R-3m", "property": "relaxed structure and formation energy", "method": {"name": "r²SCAN", "program": "our DFT code", "known_error": "On compounds of trivalent lanthanides with 4f in the core in our tests, it missed measured volumes by 1.5% and five formation enthalpies by 0.1 eV per atom on average. Its competing phases and elements may have used any of our builds. Put on one zero, their energies agreed within 0.13 meV per atom in nine of ten, but about one magnetic run in fifty ended in another state."}, "notes": ["A learned potential took the relaxation's first steps, and DFT finished it. No distortion of lower symmetry was looked for, except any that an order of spins or orbitals brings, so the crystal may be unstable against one.", "The hull is built from a list of measured and predicted phases of these elements, in the same method. Most of those were relaxed by a learned potential and then loosely by DFT, which in a few left the potential's cell as it was.", "A label such as Na1 counts that element's sites, in the structure's order.", "The formation energy is relative to bcc Na, rhombohedral Sm, hcp Tm (taken without spin, though weak 5d moments would lower that metal by about 25 meV per atom in r²SCAN with 4f frozen) and orthorhombic S₈.", "Our list of phases has no other structure of this formula, so none was compared.", "Sm and Tm are calculated as trivalent, with their 4f electrons held in the core, so those moments and levels are left out. Their PAW files are pslibrary's, regenerated with an added f projector that was set by agreement with VASP.", "Holding 4f in the core leaves false steps in formation energy from one lanthanide to the next. The energy above the hull mostly cancels these steps. A frozen 4f shell overstates the lanthanides' contraction. In our r²SCAN tests against measured cells, insulators' volumes were typically 2% too large with Pr or Nd and 1 to 2% too small with Dy to Tm, against 0.5% too large with Y, La or Lu. Sm's empty 4f level may really lie below the conduction band, and narrow the gap. Tm's empty 4f level may really lie below the conduction band, and narrow the gap.", "The gap in r²SCAN is usually too narrow, unless a real 4f level lies inside it."], "caution": "Some of these results are doubtful; see the notes after them.", "values": {"formation_energy_eV_per_atom": -2.118, "energy_above_hull_meV_per_atom": 4, "band_gap_eV": 2.56, "density_g_per_cm3": 4.32, "volume_Å3_per_atom": 23.27, "magnetic_order_without_4f_moments": "none", "dimensions_of_bonding": 3, "is_polar": false, "nearest_neighbours_Å": {"Tm–S": 2.73, "Sm–S": 2.79, "Na–S": 2.91}, "neighbours": {"Na1": "6 S at 2.98 Å [NaS₆ octahedron]", "Na2": "6 S (4 at 2.91 and 2 at 2.92 Å) [NaS₆ octahedron, angles 85 to 95°]", "Sm": "6 S (2 at 2.79 and 4 at 2.80 Å) [SmS₆ octahedron, angles 85 to 95°]", "Tm": "6 S at 2.73 Å [TmS₆ octahedron]", "S1": "3 Sm at 2.79 Å and 3 Na at 2.92 Å", "S2": "1 Tm at 2.73 Å, 2 Sm at 2.80 Å and 3 Na (2 at 2.91 and 1 at 2.98 Å)"}, "lowest_mixture_of_other_formulas": [{"formula": "NaSmS2", "space_group": "R-3m", "share_of_atoms": 0.75, "formation_energy_eV_per_atom": -2.111, "structure_is_from": "the Materials Project"}, {"formula": "NaTmS2", "space_group": "R-3m", "share_of_atoms": 0.25, "formation_energy_eV_per_atom": -2.156, "structure_is_from": "the Materials Project"}], "energy_above_that_mixture_meV_per_atom": 4}, "structure": {"cell": {"a": 8.053, "c": 19.883}, "sites": [["Na", "3a", 0, 0, 0], ["Na", "9e", 0.5, 0, 0], ["Sm", "9d", 0.5, 0, 0.5], ["Tm", "3b", 0, 0, 0.5], ["S", "6c", 0, 0, 0.2446], ["S", "18h", 0.1627, 0.8373, 0.5766]], "relaxed_in": "r²SCAN", "before_relaxation": {"source": "a calculated one from the Alexandria database", "space_group": "R-3m", "cell": {"a": 8.083, "c": 20.064}, "sites": [["Na", "3a", 0, 0, 0], ["Na", "9e", 0.5, 0, 0], ["Sm", "9d", 0.5, 0, 0.5], ["Tm", "3b", 0, 0, 0.5], ["S", "6c", 0, 0, 0.244], ["S", "18h", 0.1628, 0.8372, 0.576]]}}, "notes_on_the_results": {"notes": ["Through its 6 S, Na1 shares edges with 6 Na and 6 Sm, and corners with 6 Tm. Through its 6 S, Na2 shares edges with 6 Na, 4 Sm and 2 Tm, and corners with 6 Sm. Through its 6 S, Sm shares edges with 6 Na, 4 Sm and 2 Tm, and corners with 6 Na. Through its 6 S, Tm shares edges with 6 Na and 6 Sm, and corners with 6 Na.", "No moments survive from a start with parallel spins.", "Whether the band gap is direct is left open, since the calculated cell is nearly 4 copies of a smaller one, whose bands it folds together."]}, "run_times": {"relaxation_and_ground_state": ["The learned potential PET-OMat, first guess at the structure, which DFT may not use (16 atoms): 10 s on 4 vCPUs (Intel Xeon).", "Our DFT code, r²SCAN single point, 2 runs (16 atoms): 17 s (3×3×3 k-mesh, spin-polarised) and 17 s (5×5×5 k-mesh) on 4 vCPUs (Intel Xeon).", "Our DFT code, r²SCAN relaxation (16 atoms, 3×3×3 k-mesh, 5 steps): 14 s on 4 vCPUs (Intel Xeon).", "Our DFT code, r²SCAN single point with band energies, 2 runs (16 atoms, 3×3×3 k-mesh): 19 s (bands at 3 k-points) and 37 s (bands at 35 k-points) on 4 vCPUs (Intel Xeon).", "Together these used 7.6 vCPU-minutes."]}}